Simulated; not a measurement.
{"formula": "SrAg", "space_group": "Pnma", "property": "Bader charges", "method": {"name": "r²SCAN, with Bader's analysis of the density", "program": "our DFT code", "known_error": "In our tests on over 100 crystals, our DFT code's and VASP's mean charges of an element differed by 0.01 e in the median, and by about 0.3 e at most, in perchlorates, where our DFT code's match a calculation with all the electrons."}, "notes": ["A Bader charge is not an oxidation state: in a salt it's usually smaller, and in an alloy it also counts how the atoms share the space.", "Our own script averages the atoms' charges, and gives any maximum of the density on a bond between two like atoms of a non-metal or metalloid to those atoms.", "Electrons between the atoms, as in an electride, count as an atom's unless the density has a maximum there."], "structure": {"cell": {"a": 16.676, "b": 4.767, "c": 6.362}, "sites": [["Sr", "4c", 0.0348, 0.25, 0.245], ["Sr", "4c", 0.285, 0.25, 0.0079], ["Ag", "4c", 0.1082, 0.25, 0.7569], ["Ag", "4c", 0.3577, 0.25, 0.4967]], "relaxed_in": "r²SCAN", "starting_structure": "a measured one from the Crystallography Open Database"}, "values": {"mean_charges_e": {"Sr": 1.29, "Ag": -1.29}, "mean_basin_volumes_Å3": {"Sr": 23.5, "Ag": 39.7}}, "ground_state": {"method": "r²SCAN", "program": "our DFT code", "energy_above_hull_meV_per_atom": 0, "magnetic_order": "none"}, "run_times": {"this_property": ["Our DFT code, r²SCAN single point with Bader charges (16 atoms, 216 k-points): 25 s on 16 vCPUs (AMD EPYC)."]}}